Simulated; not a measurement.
{"formula": "Sr3Co2RhO9", "space_group": "C2", "property": "electric field gradients and quadrupole couplings", "method": {"name": "r²SCAN+U (U = 2.3 eV on Co)", "program": "dft", "known_error": "In our tests on 74 crystals, none a known magnet or with a U, 83 quadrupole couplings lay typically 10% from the measured ones, but small ones can be far off, and in four salts with nearly degenerate d orbitals Fe's Mössbauer splittings were mostly 1.6 to 3 times too large."}, "notes": ["The gradients are for atoms at rest. Vzz is the tensor's principal value of largest size. A coupling is the size of eQVzz/h, for the isotope's tabulated quadrupole moment Q (Stone, IAEA, INDC(NDS)-0833, 2021). A site's number counts its element's sites in the structure's order.", "The gradients are those of the magnetic state, whose order, uneven filling of the orbitals or slight distortion can give a site a gradient or an asymmetry that the structure's symmetry forbids. Where it makes a site's atoms differ, the largest is given. An NQR line leaves out the hyperfine field of that order, which would split it.", "The remaining notes are on the crystal's structure and ground state.", "r²SCAN+U can choose the wrong magnetic order, or give one to a crystal that really has none.", "With a U, an order of the d orbitals can distort a crystal far more than it really does."], "caution": "The crystal's structure or ground state is in some doubt; see the notes after the results.", "structure": {"cell": {"a": 9.639, "b": 5.5, "c": 6.763, "beta": 90.83}, "sites": [["Sr", "2a", 0, 0, 0], ["Sr", "4c", 0.1657, 0.5013, 0.3299], ["Co", "4c", 0.1666, 0.5015, 0.8488], ["Rh", "2b", 0, 0.0045, 0.5], ["O", "2a", 0, 0.4865, 0], ["O", "4c", 0.0842, 0.7616, 0.6641], ["O", "4c", 0.088, 0.2583, 0.6585], ["O", "4c", 0.1587, 0.0027, 0.3333], ["O", "4c", 0.247, 0.2317, 0.0016]], "relaxed_in": "r²SCAN+U (U = 2.3 eV on Co)", "starting_structure": "a calculated one from the Alexandria database"}, "values": {"sites": {"Sr1": {"Vzz_1e21_V_per_m2": 2.09, "asymmetry": 0.07, "isotope": "87Sr", "quadrupole_coupling_size_MHz": 15.4, "highest_NQR_line_MHz": 2.57}, "Sr2": {"Vzz_1e21_V_per_m2": -1.44, "asymmetry": 0.59, "isotope": "87Sr", "quadrupole_coupling_size_MHz": 10.6, "highest_NQR_line_MHz": 1.72}, "Co": {"Vzz_1e21_V_per_m2": 14.4, "asymmetry": 0.21, "Vzz_axis": "at 15° to its shortest bond (to O)", "isotope": "59Co", "quadrupole_coupling_size_MHz": 146, "highest_NQR_line_MHz": 31.1}, "Rh": {"Vzz_1e21_V_per_m2": -2.23, "asymmetry": 0.02}, "O1": {"Vzz_1e21_V_per_m2": 8.64, "asymmetry": 0.04, "isotope": "17O", "quadrupole_coupling_size_MHz": 5.35, "highest_NQR_line_MHz": 1.6}, "O2": {"Vzz_1e21_V_per_m2": 10.3, "asymmetry": 0.21, "isotope": "17O", "quadrupole_coupling_size_MHz": 6.39, "highest_NQR_line_MHz": 1.9}, "O3": {"Vzz_1e21_V_per_m2": 9.95, "asymmetry": 0.02, "isotope": "17O", "quadrupole_coupling_size_MHz": 6.16, "highest_NQR_line_MHz": 1.85}, "O4": {"Vzz_1e21_V_per_m2": 9.22, "asymmetry": 0.18, "isotope": "17O", "quadrupole_coupling_size_MHz": 5.71, "highest_NQR_line_MHz": 1.7}, "O5": {"Vzz_1e21_V_per_m2": 7.8, "asymmetry": 0.21, "isotope": "17O", "quadrupole_coupling_size_MHz": 4.83, "highest_NQR_line_MHz": 1.44}}}, "ground_state": {"method": "r²SCAN+U", "program": "dft", "energy_above_hull_meV_per_atom": 20, "magnetic_order": "antiferromagnetic", "kind_of_order_is_decided_in_this_method": false}, "notes_on_the_results": {"notes": ["By Löwdin's projections, Co's d orbitals hold 6.92 electrons, and dxy + dx²−y² − (dxz + dyz)/2 − dz² is +0.61, with z along the axis of Vzz. These counts move charge from anions to cations, so they compare only between sites with like neighbours, and to about 0.03 electron. A positive imbalance makes Vzz more positive, but uneven p orbitals, which aren't counted, often outweigh it.", "The remaining notes are on the crystal's structure and ground state.", "The crystal's relaxation began in space group P-3m1 with 15 atoms in the primitive cell, and didn't keep that symmetry.", "The electrons with a U may settle in several states, and this is the lowest that a search found in this cell.", "The crystal has moments on Rh, which has no U, and in our tests on such compounds so narrow a gap in r²SCAN+U was typically a seventh of HSE06's.", "The ground state leaves out spin–orbit coupling, which is strong on Rh, and can change or remove the moments, and with them the order and any gap."]}, "run_times": {"this_property": ["r²SCAN+U single point with electric field gradients (30 atoms, 120 k-points, spin-polarised): 2.4 min on 16 vCPUs (Intel Xeon).", "r²SCAN+U single point (30 atoms, 120 k-points, spin-polarised): 2.2 min on 16 vCPUs (Intel Xeon).", "Together these used 73 vCPU-minutes."]}}